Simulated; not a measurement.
{"formula": "Ba3Sr(C2O4)4", "space_group": "P1", "property": "effective masses", "method": {"name": "r²SCAN without spin–orbit coupling or phonons, as the bare bands' conductivity masses, averaged over each edge's carriers at 300 K", "program": "The DFT code and BoltzTraP2 26.3.1"}, "notes": ["A carrier's mass is the harmonic mean over directions.", "The distance to the next band is the least at one k-point, among the states within 0.1 eV of the edge.", "The calculated cell is nearly 2 copies of a smaller one. That folds the bands, so the next band can be the same one, brought from another wavevector.", "The remaining notes are on the crystal's structure and ground state.", "The gap in r²SCAN is typically 20 to 30% too narrow, by our tests."], "caution": "Some of these results are doubtful; see the notes after them.", "values": {"electron_mass_mₑ": 4.5, "electron_masses_by_direction_mₑ": {"at 14° from [1−1−1]": 2.5, "at 19° from the normal to the ac plane": 4.5, "at 2° from [101]": 23}, "electron_density_of_states_mass_mₑ": 8.8, "effective_density_of_conduction_states_at_300_K_per_cm3": 6.6e+20, "distance_to_the_next_conduction_band_eV": 0.0, "hole_mass_mₑ": 7.9, "hole_masses_by_direction_mₑ": {"at 8° from a": 4.2, "at 10° from c": 10, "at 5° from the normal to the ac plane": 22}, "hole_density_of_states_mass_mₑ": 10, "effective_density_of_valence_states_at_300_K_per_cm3": 8.1e+20, "distance_to_the_next_valence_band_eV": 0.02}, "structure": {"cell": {"a": 6.223, "b": 6.96, "c": 10.628, "alpha": 108.88, "beta": 91.35, "gamma": 107.7}, "sites": [["Ba", "1a", 0, 0, 0], ["Ba", "1a", 0.1799, 0.4927, 0.6781], ["Ba", "1a", 0.6821, 0.5054, 0.185], ["Sr", "1a", 0.5057, 0.9982, 0.5067], ["C", "1a", 0.2072, 0.2401, 0.3437], ["C", "1a", 0.2861, 0.7612, 0.1603], ["C", "1a", 0.4074, 0.7582, 0.0325], ["C", "1a", 0.464, 0.2365, 0.8362], ["C", "1a", 0.7194, 0.2521, 0.8383], ["C", "1a", 0.7753, 0.7434, 0.6468], ["C", "1a", 0.9134, 0.768, 0.5286], ["C", "1a", 0.9523, 0.2337, 0.3415], ["O", "1a", 0.088, 0.7693, 0.1547], ["O", "1a", 0.107, 0.748, 0.5318], ["O", "1a", 0.2957, 0.2453, 0.2396], ["O", "1a", 0.3029, 0.7788, 0.9377], ["O", "1a", 0.3027, 0.2411, 0.4494], ["O", "1a", 0.359, 0.2018, 0.7244], ["O", "1a", 0.3836, 0.2604, 0.9451], ["O", "1a", 0.3972, 0.7544, 0.2581], ["O", "1a", 0.5788, 0.7562, 0.6386], ["O", "1a", 0.5993, 0.7351, 0.0334], ["O", "1a", 0.7966, 0.224, 0.7282], ["O", "1a", 0.8148, 0.8035, 0.4383], ["O", "1a", 0.8282, 0.2907, 0.9496], ["O", "1a", 0.8533, 0.2123, 0.231], ["O", "1a", 0.8673, 0.2525, 0.4488], ["O", "1a", 0.8698, 0.7125, 0.7407]], "relaxed_in": "r²SCAN", "starting_structure": "a calculated one from the Alexandria database"}, "ground_state": {"method": "r²SCAN", "program": "dft", "energy_above_hull_meV_per_atom": 85, "magnetic_order": "none"}, "notes_on_the_results": {"notes": ["A check of the slopes at some points suggests that the interpolation makes the holes about 9% too heavy."], "on_the_method": {"known_error": "We have no test on bands as narrow as its electrons' and holes', whose masses depend strongly on the functional, and whose real carriers often hop as small polarons."}}, "run_times": {"this_property": ["r²SCAN single point with band energies, 6 runs (28 atoms, 24 k-points): from 9 s (bands at 2 k-points) to 65 s (bands at 320 k-points) on 16 vCPUs (AMD EPYC), summing to 4.3 min.", "BoltzTraP2, band interpolation and Boltzmann transport (28 atoms, 12 bands, 594 irreducible k-points): 10 s on 4 vCPUs (AMD EPYC).", "Together these used 70 vCPU-minutes."]}}